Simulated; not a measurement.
{"formula": "Ni4TiGeO8", "space_group": "F-43m", "property": "dielectric response", "method": {"name": "r²SCAN+U (U = 2.4 eV on Ni and 1.4 eV on Ti) finite displacements for the vibrations and the Born charges, by forces and Berry phases, and HSE06 perturbation theory for the electronic permittivity, at 0 K, in its magnetic order and averaged over that order's domains", "program": "dft", "known_error": "In our tests of this method on magnetic insulators in which HSE06 gave a value, most of them with a U, the electronic permittivity was typically 5% from the measured one (12 crystals, whose mean errors reached 10%), and the static one typically 7% (15, many measured at room temperature, whose mean errors reached 21%)."}, "notes": ["The indices and the reflectance, at normal incidence, hold well below the gap and above the vibrations, and the polarisability is by Clausius and Mossotti's relation.", "Tensors have x along a and y in the plane of a and b, and a Born tensor is that of the atom at its site's listed position, with a row for each direction of the field. An element's sites are numbered in the structure's order.", "The listed frequencies are harmonic, at Γ and transverse, with each degenerate set given once. Stability away from Γ wasn't calculated.", "The static permittivity is for a cell that keeps its shape, so it leaves out any part from a piezoelectric strain.", "The remaining notes are on the crystal's structure and ground state.", "In our tests on oxides of divalent Mn or Ni, the gap in r²SCAN with a U was mostly too narrow, by up to 1.8 eV.", "r²SCAN+U can choose the wrong magnetic order, or give one to a crystal that really has none."], "caution": "Some of these results are doubtful; see the notes after them.", "values": {"static_permittivity": 9.34, "electronic_permittivity": 4.41, "ionic_permittivity": 4.93, "refractive_index": 2.1, "principal_refractive_indices": [2.099, 2.099, 2.099], "birefringence": 0.0, "reflectance_below_the_gap": 0.126, "electronic_polarisability_Å3_per_formula_unit": 18.1, "static_permittivity_tensor": [[9.34, 0, 0], [0, 9.34, 0], [0, 0, 9.34]], "electronic_permittivity_tensor": [[4.41, 0, 0], [0, 4.41, 0], [0, 0, 4.41]], "born_charges_e": [{"site": "Ni", "mean": 2.18, "tensor": [[2.18, -0.17, -0.17], [-0.17, 2.18, -0.17], [-0.17, -0.17, 2.18]]}, {"site": "Ti", "mean": 4.24}, {"site": "Ge", "mean": 3.59}, {"site": "O1", "mean": -1.98, "tensor": [[-1.98, -0.38, -0.38], [-0.38, -1.98, -0.38], [-0.38, -0.38, -1.98]]}, {"site": "O2", "mean": -2.16, "tensor": [[-2.16, -0.71, -0.71], [-0.71, -2.16, -0.71], [-0.71, -0.71, -2.16]]}], "infrared_active_frequencies_cm-1": [194, 211, 325, 398, 496, 633, 646], "permittivity_that_each_adds": [0.16, 0.01, 1.21, 1.64, 0.04, 1.65, 0.21], "other_optical_frequencies_cm-1": [163, 230, 314, 327, 335, 395, 475, 714, 772], "highest_polar_longitudinal_frequency_cm-1": 784}, "structure": {"cell": {"a": 8.298}, "sites": [["Ni", "16e", 0.6256, 0.6256, 0.6256], ["Ti", "4a", 0, 0, 0], ["Ge", "4c", 0.25, 0.25, 0.25], ["O", "16e", 0.3744, 0.3744, 0.3744], ["O", "16e", 0.8723, 0.8723, 0.8723]], "relaxed_in": "r²SCAN+U (U = 2.4 eV on Ni and 1.4 eV on Ti)", "starting_structure": "a calculated one from the Materials Project"}, "ground_state": {"method": "r²SCAN+U", "program": "dft", "energy_above_hull_meV_per_atom": 2, "magnetic_order": "antiferromagnetic"}, "notes_on_the_results": {"notes": ["Those differ slightly, which adds to the error of any difference between the runs, and can by itself fail a check.", "Perturbation theory here doesn't take r²SCAN with spin, so the electronic permittivity is HSE06's, on the same structure. The field's k-mesh was a little too coarse. So HSE06's response is corrected by half of the change that PBEsol+U shows from that mesh to a converged one, since HSE06's electronic permittivity changed by about that share in our tests. Uncorrected, the mean electronic permittivity is 4.35.", "Of the 4.93 that the ions add to the mean permittivity, 1.65 comes from the vibration at 633 cm⁻¹ (kinetic energy 79% O and 11% Ti), 1.64 from that at 398 cm⁻¹ (68% O and 24% Ni) and 1.21 from that at 325 cm⁻¹ (63% Ni, 15% O and 14% Ti). The lowest vibration that adds 0.1 or more is at 194 cm⁻¹ (62% Ni, 17% Ge and 14% O), and adds 0.16. The polar vibrations' mean frequency, weighted by what each adds and taken over inverse squares, is 398 cm⁻¹.", "The lowest optical vibration's kinetic energy is 90% Ni and 10% O, and the highest one's 100% O.", "For comparison, the crystal was relaxed again and calculated wholly in PBEsol, with a U of 6.2 eV on Ni. Its volume there is 0.2% smaller. Its gap on the k-mesh is then 2.63 eV. That gives a mean electronic permittivity of 4.97 and a static one of 9.98, with the lowest vibration at 158 cm⁻¹. That relaxation, and any run in PBEsol with phonons or Berry phases, count in this record's times, but not in its values."]}, "run_times": {"this_property": ["r²SCAN+U finite-difference Γ-point phonons with their ground state (28 atoms, 36 k-points, spin-polarised): 28 min on 4 vCPUs (Intel Xeon 6975P-C).", "r²SCAN+U single point with Berry-phase polarisation, 15 runs (28 atoms, 48 k-points, spin-polarised): 36 s to 2.1 min each on 4 vCPUs, summing to 18 min.", "r²SCAN+U single point with Berry-phase polarisation, 2 runs (28 atoms, 48 k-points, spin-polarised): 22 to 75 s each on 16 vCPUs.", "HSE06 single point (28 atoms, 8 k-points, spin-polarised): 41 s on 16 vCPUs (AMD EPYC).", "HSE06 DFPT permittivity and Born charges with their ground state (28 atoms, 8 k-points, spin-polarised): 20 min on 16 vCPUs (AMD EPYC).", "PBEsol+U single point, 2 runs (28 atoms, spin-polarised): 13 s (36 k-points) and 52 s (150 k-points) on 4 vCPUs.", "PBEsol+U single point (28 atoms, 150 k-points, spin-polarised): 55 s on 4 vCPUs (Intel Xeon 6975P-C).", "PBEsol+U single point with band energies, 2 runs (28 atoms, 150 k-points, spin-polarised): 83 s (bands at 65 k-points) and 1.9 min (bands at 32 k-points) on 4 vCPUs.", "PBEsol+U DFPT permittivity and Born charges with their ground state (28 atoms, 8 k-points, spin-polarised): 8.3 min on 4 vCPUs (Intel Xeon 6975P-C).", "PBEsol+U DFPT permittivity and Born charges with their ground state (28 atoms, 64 k-points, further k-points of its own for the field's response, spin-polarised): 2.1 min on 4 vCPUs (AMD EPYC 9R45).", "PBEsol+U relaxation (28 atoms, 36 k-points, spin-polarised, 5 steps): 13 s on 16 vCPUs (AMD EPYC).", "PBEsol+U single point with band energies (28 atoms, 150 k-points, bands at 65 k-points, spin-polarised): 5 s on one H100 GPU.", "PBEsol+U single point with band energies (28 atoms, 150 k-points, bands at 32 k-points, spin-polarised): 67 s on 4 vCPUs (AMD EPYC 9R45).", "PBEsol+U DFPT Γ-point phonons, permittivity and Born charges with their ground state (28 atoms, 64 k-points, further k-points of its own for the field's response, spin-polarised): 4.5 min on 16 vCPUs (AMD EPYC).", "Together these used 11 vCPU-hours and 5 s of an H100."]}}